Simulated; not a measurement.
{"formula": "GeTe2", "space_group": "I-42d", "property": "spin–orbit splittings at the band edges", "method": {"name": "r²SCAN with spin–orbit coupling", "program": "dft", "known_error": "In our tests on 11 semiconductors with no atom heavier than tellurium, r²SCAN's split-off energies were typically 5% under the measured ones (in Carrier and Wei, arXiv:cond-mat/0403409), while its gaps are usually too narrow, and its spin splittings have had only one test against measurement (Sakano et al., arXiv:1205.3005)."}, "notes": ["The bands, and so the gap, were made self-consistent with spin–orbit coupling, with no atom moved.", "Coordinates of k are in the reciprocal axes of the conventional cell.", "The remaining notes are on the crystal's structure and ground state.", "With spin–orbit coupling a gap in r²SCAN+rVV10 is usually too narrow, so it needn't be nearer the real one than the gap without."], "caution": "Some of these results are doubtful; see the notes after them.", "values": {"r²SCAN_gap_without_the_coupling_eV": 0.42, "r²SCAN_gap_with_the_coupling_eV": 0.25, "valence_top_at": "near k = (0.03, 0, 0)", "conduction_bottom_at": "near k = (0.03, 0, 0.99)", "valence_spin_splitting_meV": 42, "valence_spin_splitting_coefficient_α_eV_Å": 0.64, "conduction_spin_splitting_meV": 17}, "measured": ["Measured on GeTe2 (phase not stated): optical gap 0.84 eV (film, annealed at 80 °C, partly crystallised, Tauc plot).", "Measured on GeTe2 (phase not stated): optical gap 0.7 eV (film, crystallised by annealing at 200 C, 100 nm thick, Tauc plot)."], "structure": {"cell": {"a": 6.148, "c": 10.745}, "sites": [["Ge", "4a", 0, 0, 0], ["Te", "8d", 0.261, 0.25, 0.125]], "relaxed_in": "r²SCAN+rVV10", "starting_structure": "a calculated one from the Alexandria database"}, "ground_state": {"method": "r²SCAN+rVV10", "program": "dft", "energy_above_hull_meV_per_atom": 25, "magnetic_order": "none"}, "notes_on_the_results": {"notes": ["r²SCAN's gap with the coupling, 0.25 eV, is well under HSE06's with spin–orbit coupling, 0.58, which can make the spin splittings many times too large.", "Without the coupling, the valence edge at Γ has three levels within 312 meV. With it, the second pair of levels there lies 252 meV lower than the first, and the third 975 meV lower. The closest fit to one threefold level has a split-off energy of 814 meV. That doesn't count as a value, since levels so far apart may be unrelated, and fit by chance.", "Without the coupling, the conduction edge isn't a threefold level that lies clear of the other bands, so it gets no split-off energy.", "Spins at the valence edge: the band's two branches lie 42 meV apart. The edge lies 0.032 Å⁻¹ from Γ, where time reversal makes them meet, and 9.2 meV higher than the band there. Near Γ they part by 2αk, with a linear coefficient α of 0.64 eV Å across [0 0 1] and next to nothing along it. The spins turn the opposite way to k as k goes round the point, in Dresselhaus's pattern. Their component along any one axis makes up at most 50% of their squared length, with each direction of k weighted by its splitting squared.", "Spins at the conduction edge: the next level's spin isn't opposed to the edge's. The edge and the nearest level with an opposed spin lie 17 meV apart. The edge lies 0.027 Å⁻¹ from the zone-boundary point k = (0, 0, 1), where time reversal makes them meet, and 4.5 meV lower than the band there. At that point the level is fourfold, or nearly, so no one Rashba coefficient describes it. In the directions that were tried, a step of 0.004 Å⁻¹ parts the two levels nearest the gap as an α of up to 0.14 eV Å would, which doesn't count.", "The remaining notes are on the crystal's structure and ground state.", "In r²SCAN+rVV10, a gap as narrow as this crystal's is often half the real one, or less."]}, "run_times": {"this_property": ["r²SCAN single point, 2 runs (6 atoms): 5 s (75 k-points) and 12 s (200 k-points) on 4 vCPUs.", "r²SCAN single point with band energies, 2 runs (6 atoms, 5×5×5 k-mesh): 10 s (bands at 6 k-points) and 24 s (bands at 70 k-points) on 4 vCPUs (Intel Xeon).", "r²SCAN+SOC single point with band energies (6 atoms, 75 k-points, with a search for the band edges): 57 s on 16 vCPUs (AMD EPYC).", "Together these used 19 vCPU-minutes."]}}